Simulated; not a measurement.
{"formula": "BaZrTeO6", "space_group": "P-31c", "property": "infrared spectrum", "method": {"name": "r²SCAN, from the harmonic vibrations at Γ and the Born charges", "program": "dft", "known_error": "In our tests of r²SCAN on 200 measured infrared and Raman lines of 41 crystals, half of the frequencies were within 1.6% and nine in ten within 7%, soft ones worst, but no intensity was compared with a measurement."}, "notes": ["By symmetry, the optical modes are 3A1g + 8Eg, seen in Raman spectra alone; 5A2u + 9Eu, seen in infrared spectra alone; and 4A1u + 5A2g, seen in neither.", "Only a few kinds of bond are examined in naming a mode's motion, so it may also stretch others.", "The lines are at their harmonic, transverse frequencies. Stability away from Γ wasn't calculated. Intensities are areas, averaged over directions and for a mole of the formula as it's written. A relative one has the largest as 100, and is null where symmetry forbids the line. Brackets give the direction of the field that is absorbed. Only the main shares of the kinetic energy are given.", "The values leave out spin–orbit coupling.", "The remaining notes are on the crystal's structure and ground state.", "The gap in r²SCAN is typically 20 to 30% too narrow, by our tests."], "structure": {"cell": {"a": 5.452, "c": 11.33}, "sites": [["Ba", "2b", 0, 0, 0], ["Zr", "2c", "1/3", "2/3", 0.25], ["Te", "2d", "2/3", "1/3", 0.25], ["O", "12i", 0.0236, 0.3977, 0.6527]], "relaxed_in": "r²SCAN", "starting_structure": "a calculated one from the Alexandria database"}, "values": {"infrared_active_lines": 14, "strongest_line_cm-1": 430, "its_intensity_km_per_mol": 2024, "total_intensity_km_per_mol": 6778, "highest_polar_longitudinal_frequency_cm-1": 706, "lines": [{"frequency_cm-1": 59, "symmetry": "Eg", "relative_intensity": null, "raman_active": true, "kinetic_energy": "Te 41%, O 30%, Zr 29%"}, {"frequency_cm-1": 76, "symmetry": "Eu (⊥ c)", "relative_intensity": 0, "raman_active": false, "kinetic_energy": "Ba 100%"}, {"frequency_cm-1": 87, "symmetry": "A2g", "relative_intensity": null, "raman_active": false, "kinetic_energy": "Te 39%, O 34%, Zr 28%"}, {"frequency_cm-1": 89, "symmetry": "A2u (∥ c)", "relative_intensity": 6, "raman_active": false, "kinetic_energy": "Ba 37%, O 29%, Te 27%"}, {"frequency_cm-1": 93, "symmetry": "Eu (⊥ c)", "relative_intensity": 7, "raman_active": false, "kinetic_energy": "Ba 69%"}, {"frequency_cm-1": 120, "symmetry": "A2g", "relative_intensity": null, "raman_active": false, "kinetic_energy": "Zr 62%, Te 30%"}, {"frequency_cm-1": 133, "symmetry": "A2u (∥ c)", "relative_intensity": 0, "raman_active": false, "kinetic_energy": "Zr 63%, Ba 24%"}, {"frequency_cm-1": 140, "symmetry": "A1u", "relative_intensity": null, "raman_active": false, "kinetic_energy": "Ba 99%"}, {"frequency_cm-1": 177, "symmetry": "Eu (⊥ c)", "relative_intensity": 0, "raman_active": false, "kinetic_energy": "O 97%"}, {"frequency_cm-1": 190, "symmetry": "Eg", "relative_intensity": null, "raman_active": true, "kinetic_energy": "O 97%"}, {"frequency_cm-1": 223, "symmetry": "A2u (∥ c)", "relative_intensity": 2, "raman_active": false, "kinetic_energy": "O 78%"}, {"frequency_cm-1": 234, "symmetry": "A2g", "relative_intensity": null, "raman_active": false, "kinetic_energy": "O 85%"}, {"frequency_cm-1": 261, "symmetry": "A1u", "relative_intensity": null, "raman_active": false, "kinetic_energy": "O 100%"}, {"frequency_cm-1": 276, "symmetry": "A1g", "relative_intensity": null, "raman_active": true, "kinetic_energy": "O 100%"}, {"frequency_cm-1": 283, "symmetry": "Eu (⊥ c)", "relative_intensity": 51, "raman_active": false, "kinetic_energy": "Zr 57%, O 36%"}, {"frequency_cm-1": 286, "symmetry": "Eg", "relative_intensity": null, "raman_active": true, "kinetic_energy": "Zr 58%, O 34%"}, {"frequency_cm-1": 328, "symmetry": "Eu (⊥ c)", "relative_intensity": 14, "raman_active": false, "kinetic_energy": "O 60%, Te 32%"}, {"frequency_cm-1": 333, "symmetry": "Eg", "relative_intensity": null, "raman_active": true, "kinetic_energy": "O 63%, Te 32%"}, {"frequency_cm-1": 430, "symmetry": "Eu (⊥ c)", "relative_intensity": 100, "raman_active": false, "kinetic_energy": "O 88%"}, {"frequency_cm-1": 438, "symmetry": "Eg", "relative_intensity": null, "raman_active": true, "kinetic_energy": "O 90%"}, {"frequency_cm-1": 490, "symmetry": "Eu (⊥ c)", "relative_intensity": 63, "raman_active": false, "kinetic_energy": "O 96%"}, {"frequency_cm-1": 491, "symmetry": "Eg", "relative_intensity": null, "raman_active": true, "kinetic_energy": "O 97%"}, {"frequency_cm-1": 522, "symmetry": "A2u (∥ c)", "relative_intensity": 31, "raman_active": false, "kinetic_energy": "O 80%"}, {"frequency_cm-1": 545, "symmetry": "Eu (⊥ c)", "relative_intensity": 16, "raman_active": false, "kinetic_energy": "O 97%", "motion": "stretches Te–O"}, {"frequency_cm-1": 551, "symmetry": "A2g", "relative_intensity": null, "raman_active": false, "kinetic_energy": "O 95%"}, {"frequency_cm-1": 556, "symmetry": "Eg", "relative_intensity": null, "raman_active": true, "kinetic_energy": "O 97%", "motion": "stretches Te–O"}, {"frequency_cm-1": 594, "symmetry": "A2u (∥ c)", "relative_intensity": 23, "raman_active": false, "kinetic_energy": "O 86%", "motion": "stretches Te–O"}, {"frequency_cm-1": 634, "symmetry": "Eu (⊥ c)", "relative_intensity": 21, "raman_active": false, "kinetic_energy": "O 93%", "motion": "stretches Te–O"}, {"frequency_cm-1": 636, "symmetry": "A1g", "relative_intensity": null, "raman_active": true, "kinetic_energy": "O 100%"}, {"frequency_cm-1": 637, "symmetry": "A1u", "relative_intensity": null, "raman_active": false, "kinetic_energy": "O 100%"}, {"frequency_cm-1": 641, "symmetry": "Eg", "relative_intensity": null, "raman_active": true, "kinetic_energy": "O 93%", "motion": "stretches Te–O"}, {"frequency_cm-1": 674, "symmetry": "A2g", "relative_intensity": null, "raman_active": false, "kinetic_energy": "O 78%, Te 17%", "motion": "stretches Te–O"}, {"frequency_cm-1": 686, "symmetry": "A1g", "relative_intensity": null, "raman_active": true, "kinetic_energy": "O 100%", "motion": "stretches Te–O"}, {"frequency_cm-1": 687, "symmetry": "A1u", "relative_intensity": null, "raman_active": false, "kinetic_energy": "O 100%", "motion": "stretches Te–O"}]}, "ground_state": {"method": "r²SCAN", "program": "dft", "energy_above_hull_meV_per_atom": 12, "magnetic_order": "none"}, "notes_on_the_results": {"notes": ["The Born charges, as means over directions and each element's atoms, are 2.84 for Ba, 4.66 for Zr, 4.83 for Te and −2.06 for O. A line's dipole needn't follow from the mean Born charges, since their principal values run from 2.85 to 5.56 for Zr, from 3.28 to 5.61 for Te and from −2.99 to −1.09 for O."]}, "run_times": {"this_property": ["r²SCAN DFPT Γ-point phonons, permittivity and Born charges with their ground state (18 atoms, 48 k-points, further k-points of its own for the field's response): 43 s on 16 vCPUs (AMD EPYC)."]}}